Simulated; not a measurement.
{"material": "Hf0.5Zr0.5O2 with Y on 6.25% of the cation sites and F on 3.12% of the anion sites, stress-free", "series": ["Hf0.5Zr0.5O2 with 2 X on cation sites and 2 F on anion sites, in a cell of 32 formula units, stress-free: the element X changes", "Hf0.5Zr0.5O2 with n Y on cation sites and n F on anion sites, in a cell of 32 formula units, stress-free: the number n changes", "Fluorite oxides with 2 Y on cation sites and 2 F on anion sites, in a cell of 32 formula units, stress-free: the host changes", "Hf0.5Zr0.5O2 with 2 Y on cation sites and 2 X on anion sites, in a cell of 32 formula units, stress-free: the element X changes"], "method": "Plane-wave PAW DFT in our DFT code, with static nuclei, in a neutral periodic cell of 32 formula units, Hf15Zr15Y2O62F2. Structures were searched with the learned potential PET-MAD, which also proposed the steps, and relaxed on r²SCAN+rVV10's forces at the k-point (¼, ¼, ¼). Values in r²SCAN, PBEsol and LDA are each relaxed again in that functional, on its own lattice, and HSE06's are single points on the r²SCAN+rVV10 structures. Energies, gaps and charges are taken on four k-points that include Γ, after a search for lower electronic states, which also tries spin in the main method, and in the others if the gap is narrow. A gap is between the last filled and the first empty level there, a defect's included. The smooth cutoff is centred at 570 eV, or 510 eV in HSE06. The cell's edges are free and its angles held, but for the monoclinic phase's own. The polar phase's long axis is a, its polar and spacer layers alternate along b, and its polar axis is c. Space groups are those of the pure oxides. Each phase was tested for a plateau by relaxing its atoms further, towards 0.001 eV/Å, and then its cell if they moved, and any fall of over 0.5 meV per formula unit was kept. The cations are in one fixed quasi-random arrangement. Coordinations are Hoppe's effective ones, with their weighted bond lengths. PET-MAD tried each compensating vacancy or guest anion on each site in turn, separately in each stress-free phase. The search for the tetragonal phase leans against forms in which Hf and Zr lose their eighth bond, and of two searches for a sevenfold phase, one that keeps it whole is preferred to one that half collapses. Two cells' levels are lined up by the mean electrostatic potential at their O atoms. There is no vibrational, surface or interface energy.", "known_errors": ["The checks against measurements give mean differences, for r²SCAN+rVV10 unless another method is named. Our marks were set beforehand. A value's is in brackets, and changes between compositions or stresses have to be within 50% of their size, with 80% going the right way.", "The polar phase's lattice constants, against measured ones of HfO2 with Ce, Y or Zr and of ZrO2: 0.6% off on 16 values (mark 1%). This met our marks.", "The HSE06 gap, against a film of Hf0.5Zr0.5O2: 6% too high on 1 value (mark 10%). This met our marks.", "The tetragonal phase's energy over the monoclinic's at 0 K, against the heats of that change in hot HfO2 and ZrO2: 28% too high on 2 values (mark 30%); the change is 98% off. This missed our marks.", "Whether the dopants with which one lab found a high remanent polarisation (Y, La, Sr, Ba, Nd, Sm and Er) favour polar over monoclinic HfO2, at 6.25%, more than those with a low one (Al, Ga, In, Mg, Co and Ni): 42 of 42 pairs go the right way. This met our marks. The order within either group wasn't tested.", "Which way HfO2's phases move with more Y, Sr, Ba, Mg or Ce, against experiment: 5 of 6 go the right way. This met our marks. The wrong one is Mg's.", "Other dopants weren't checked, nor the effects of vacancies or strain.", "VASP's r²SCAN+rVV10 differs by 6% on 23 energies (of 36 meV per formula unit on average).", "In undoped crystals, on 33 energies (of 47 meV per formula unit on average), the differences from the RPA are 6% for r²SCAN+rVV10, 33% for r²SCAN, 13% for PBEsol, 35% for LDA and 50% for HSE06.", "A doped cell's stress-free phases are searched twice, the second time harder. So a lower form may remain.", "Another quasi-random arrangement of the dopants changed 84 energies between phases by 24% on average, and 28 meV per formula unit at most."], "doubts": ["Some of these results are doubtful; see the notes after them."], "energy_over_the_polar_phase_meV_per_formula_unit": {"monoclinic (P2₁/c)": {"r²SCAN+rVV10": -30.0, "r²SCAN": -47.0, "PBEsol": -48.2, "LDA": -35.2, "HSE06": -58.7, "methods_agree_on_the_sign": "yes"}, "antipolar orthorhombic (Pbca)": {"r²SCAN+rVV10": -14.4, "r²SCAN": -10.7, "PBEsol": -11.6, "LDA": -13.6, "HSE06": -8.1, "methods_agree_on_the_sign": "yes"}, "tetragonal (P4₂/nmc)": {"r²SCAN+rVV10": 48.6, "r²SCAN": 49.9, "PBEsol": 45.1, "LDA": 33.7, "HSE06": 49.6, "methods_agree_on_the_sign": "yes"}, "non-polar orthorhombic (Pbcn)": {"r²SCAN+rVV10": 98.1, "r²SCAN": 58.8, "PBEsol": 94.1, "HSE06": 35.7, "methods_agree_on_the_sign": "yes among these, but there is no value in LDA"}}, "lowest_of_these": {"r²SCAN+rVV10": "monoclinic", "r²SCAN": "monoclinic", "PBEsol": "monoclinic", "LDA": "monoclinic", "HSE06": "monoclinic"}, "r²SCAN+rVV10_over_the_polar_phase_in_two_other_quasi_random_arrangements_searched_once_meV_per_formula_unit": [{"monoclinic": -34.8, "antipolar": -17.1, "tetragonal": 47.4, "Pbcn": 89.8}, {"monoclinic": -35.0, "antipolar": -14.3, "tetragonal": 44.7, "Pbcn": 92.5}], "changes": {"from": "Hf0.5Zr0.5O2, stress-free", "the monoclinic (P2₁/c) phase's energy over the polar phase's, in meV per formula unit": {"r²SCAN+rVV10": 8.9, "r²SCAN": 8.7, "PBEsol": 8.2, "LDA": 9.0, "HSE06": 6.9, "methods_agree_on_the_sign": "yes"}, "the antipolar orthorhombic (Pbca) phase's energy over the polar phase's, in meV per formula unit": {"r²SCAN+rVV10": 2.4, "r²SCAN": 2.3, "PBEsol": 2.4, "LDA": 2.3, "HSE06": 2.4, "methods_agree_on_the_sign": "yes"}, "the tetragonal (P4₂/nmc) phase's energy over the polar phase's, in meV per formula unit": {"r²SCAN+rVV10": -5.3, "r²SCAN": -6.5, "PBEsol": -5.4, "LDA": -5.5, "HSE06": -4.6, "methods_agree_on_the_sign": "yes"}, "the non-polar orthorhombic (Pbcn) phase's energy over the polar phase's, in meV per formula unit": {"r²SCAN+rVV10": 9.8, "r²SCAN": 12.3, "PBEsol": 8.6, "HSE06": 16.2, "methods_agree_on_the_sign": "yes among these, but there is no value in LDA"}, "the polar phase's gap, in eV": {"r²SCAN+rVV10": 0.0, "r²SCAN": 0.0, "PBEsol": 0.0, "LDA": 0.0, "HSE06": -0.01, "methods_agree_on_the_sign": "too close to tell"}, "the polar phase's last filled and first empty levels, in eV": {"HSE06": [-0.03, -0.03]}}, "phases": {"polar orthorhombic (Pca2₁)": {"search": "PET-MAD relaxed 171 starts, of which 171 kept this phase, and r²SCAN+rVV10 refined 15.", "r²SCAN+rVV10": {"a_b_c_A": [5.267, 5.058, 5.088], "volume_per_cation_site_A3": 33.89, "by_element": {"Y": {"coordination": 6.9, "bond_A": 2.251, "bader_charge_e": 2.26}, "Hf": {"coordination": 6.8, "bond_A": 2.134, "bader_charge_e": 2.73}, "Zr": {"coordination": 6.7, "bond_A": 2.145, "bader_charge_e": 2.69}, "O": {"coordination": 3.4, "bond_A": 2.141, "bader_charge_e": -1.36}, "F": {"coordination": 3.0, "bond_A": 2.212, "bader_charge_e": -0.82}}, "mean_anion_shifts_from_fluorite_A": {"tetragonal_along_a": 0.354, "polar_along_c": 0.284, "antipolar_along_c": 0.283}, "rms_shift_from_the_pure_phase_A": 0.07}, "r²SCAN": {"a_b_c_A": [5.284, 5.069, 5.104]}, "PBEsol": {"a_b_c_A": [5.259, 5.052, 5.082]}, "LDA": {"a_b_c_A": [5.213, 5.014, 5.039]}, "gap_eV": {"r²SCAN+rVV10": 4.58, "r²SCAN": 4.58, "PBEsol": 4.03, "LDA": 4.05, "HSE06": 5.71}, "lowest_sites_found": [{"what": "F", "bonded_sites": ["Hf", "Y", "Zr"], "nearest_dopant_A": 2.0}, {"what": "F", "bonded_sites": ["Hf", "Y", "Zr"], "nearest_dopant_A": 2.0}]}, "monoclinic (P2₁/c)": {"search": "PET-MAD relaxed 171 starts, of which 171 kept this phase, and r²SCAN+rVV10 refined 18.", "r²SCAN+rVV10": {"a_b_c_A": [5.298, 5.14, 5.218], "angles_deg": [90.0, 90.0, 99.2], "volume_per_cation_site_A3": 35.07, "by_element": {"Y": {"coordination": 6.8, "bond_A": 2.247, "bader_charge_e": 2.25}, "Hf": {"coordination": 6.7, "bond_A": 2.129, "bader_charge_e": 2.72}, "Zr": {"coordination": 6.7, "bond_A": 2.141, "bader_charge_e": 2.69}, "O": {"coordination": 3.4, "bond_A": 2.139, "bader_charge_e": -1.35}, "F": {"coordination": 2.9, "bond_A": 2.208, "bader_charge_e": -0.81}}}, "r²SCAN": {"a_b_c_A": [5.333, 5.164, 5.215], "angles_deg": [90.0, 90.0, 99.4]}, "PBEsol": {"a_b_c_A": [5.309, 5.145, 5.201], "angles_deg": [90.0, 90.0, 99.6]}, "LDA": {"a_b_c_A": [5.248, 5.097, 5.171], "angles_deg": [90.0, 90.0, 99.5]}, "gap_eV": {"r²SCAN+rVV10": 4.37, "r²SCAN": 4.38, "PBEsol": 3.82, "LDA": 3.8, "HSE06": 5.47}, "last_filled_and_first_empty_levels'_shifts_from_the_polar_phase_eV": {"HSE06": [0.0, -0.24]}, "lowest_sites_found": [{"what": "F", "bonded_sites": ["Y", "Zr", "Zr"], "nearest_dopant_A": 2.1}, {"what": "F", "bonded_sites": ["Hf", "Y", "Zr"], "nearest_dopant_A": 2.0}]}, "antipolar orthorhombic (Pbca)": {"search": "PET-MAD relaxed 171 starts, of which 171 kept this phase, and r²SCAN+rVV10 refined 18.", "r²SCAN+rVV10": {"a_b_c_A": [5.256, 5.03, 5.091], "volume_per_cation_site_A3": 33.65, "by_element": {"Y": {"coordination": 7.0, "bond_A": 2.251, "bader_charge_e": 2.26}, "Hf": {"coordination": 6.9, "bond_A": 2.135, "bader_charge_e": 2.73}, "Zr": {"coordination": 6.8, "bond_A": 2.15, "bader_charge_e": 2.69}, "O": {"coordination": 3.4, "bond_A": 2.144, "bader_charge_e": -1.36}, "F": {"coordination": 3.0, "bond_A": 2.216, "bader_charge_e": -0.82}}}, "r²SCAN": {"a_b_c_A": [5.266, 5.044, 5.105]}, "PBEsol": {"a_b_c_A": [5.249, 5.025, 5.084]}, "LDA": {"a_b_c_A": [5.209, 4.985, 5.04]}, "gap_eV": {"r²SCAN+rVV10": 4.52, "r²SCAN": 4.5, "PBEsol": 3.96, "LDA": 3.98, "HSE06": 5.66}, "last_filled_and_first_empty_levels'_shifts_from_the_polar_phase_eV": {"HSE06": [-0.11, -0.16]}, "lowest_sites_found": [{"what": "F", "bonded_sites": ["Hf", "Y", "Zr"], "nearest_dopant_A": 2.0}, {"what": "F", "bonded_sites": ["Hf", "Hf", "Y"], "nearest_dopant_A": 2.0}]}, "tetragonal (P4₂/nmc)": {"search": "PET-MAD relaxed 171 starts, of which 169 kept this phase, and r²SCAN+rVV10 refined 18.", "r²SCAN+rVV10": {"a_b_c_A": [5.199, 5.085, 5.094], "volume_per_cation_site_A3": 33.67, "by_element": {"Y": {"coordination": 7.6, "bond_A": 2.298, "bader_charge_e": 2.27}, "Hf": {"coordination": 6.4, "bond_A": 2.13, "bader_charge_e": 2.73}, "Zr": {"coordination": 6.8, "bond_A": 2.158, "bader_charge_e": 2.7}, "O": {"coordination": 3.3, "bond_A": 2.151, "bader_charge_e": -1.36}, "F": {"coordination": 2.6, "bond_A": 2.187, "bader_charge_e": -0.81}}, "rms_shift_from_the_pure_phase_A": 0.14, "share_of_Hf_and_Zr_with_eight_bonds_of_those_that_vacancies_allow": 0.87}, "r²SCAN": {"a_b_c_A": [5.224, 5.108, 5.115]}, "PBEsol": {"a_b_c_A": [5.185, 5.078, 5.087]}, "LDA": {"a_b_c_A": [5.118, 5.037, 5.047]}, "gap_eV": {"r²SCAN+rVV10": 4.77, "r²SCAN": 4.69, "PBEsol": 4.21, "LDA": 4.18, "HSE06": 5.93}, "last_filled_and_first_empty_levels'_shifts_from_the_polar_phase_eV": {"HSE06": [-0.15, 0.07]}, "lowest_sites_found": [{"what": "F", "bonded_sites": ["Hf", "Y", "Zr", "Zr"], "nearest_dopant_A": 2.1}, {"what": "F", "bonded_sites": ["Hf", "Hf", "Zr", "Zr"], "nearest_dopant_A": 4.1}]}, "non-polar orthorhombic (Pbcn)": {"search": "PET-MAD relaxed 171 starts, of which 171 kept this phase, and r²SCAN+rVV10 refined 18.", "r²SCAN+rVV10": {"a_b_c_A": [5.658, 5.0, 5.204], "volume_per_cation_site_A3": 36.81, "by_element": {"Y": {"coordination": 5.9, "bond_A": 2.228, "bader_charge_e": 2.28}, "Hf": {"coordination": 5.8, "bond_A": 2.082, "bader_charge_e": 2.73}, "Zr": {"coordination": 5.7, "bond_A": 2.093, "bader_charge_e": 2.7}, "O": {"coordination": 2.9, "bond_A": 2.091, "bader_charge_e": -1.36}, "F": {"coordination": 2.9, "bond_A": 2.224, "bader_charge_e": -0.82}}}, "r²SCAN": {"a_b_c_A": [5.732, 4.979, 5.241]}, "PBEsol": {"a_b_c_A": [5.686, 4.981, 5.208]}, "gap_eV": {"r²SCAN+rVV10": 5.11, "r²SCAN": 5.04, "PBEsol": 4.53, "HSE06": 6.25}, "last_filled_and_first_empty_levels'_shifts_from_the_polar_phase_eV": {"HSE06": [-0.33, 0.21]}, "lowest_sites_found": [{"what": "F", "bonded_sites": ["Y", "Zr", "Zr"], "nearest_dopant_A": 2.1}, {"what": "F", "bonded_sites": ["Hf", "Y", "Zr"], "nearest_dopant_A": 2.0}]}}, "r²SCAN+rVV10_structure_of_the_polar_phase": {"cell_A": [[10.534, 0.0, 0.0], [0.0, 10.116, 0.0], [0.0, 0.0, 10.176]], "fractional_positions": {"Y": "0.0165 0.0136 0.0059; 0.2334 0.5165 0.2534", "Hf": "0.0161 0.0105 0.4987; 0.9824 0.2413 0.7496; 0.0170 0.5082 0.5000; 0.9838 0.7422 0.2513; 0.2657 0.2421 0.5019; 0.2676 0.7439 0.5011; 0.4921 0.2368 0.2529; 0.4852 0.2407 0.7504; 0.5134 0.5075 0.9996; 0.5147 0.5105 0.4991; 0.4838 0.7426 0.2505; 0.7345 0.0096 0.7494; 0.7655 0.2423 0.0000; 0.7665 0.2421 0.5013; 0.7576 0.7345 0.0022", "Zr": "0.9842 0.2453 0.2518; 0.0137 0.5093 0.0002; 0.9868 0.7348 0.7400; 0.2355 0.0091 0.2533; 0.2328 0.0074 0.7466; 0.2640 0.2355 0.9895; 0.2342 0.5067 0.7504; 0.2654 0.7420 0.9991; 0.5171 0.0072 0.0004; 0.5162 0.0093 0.5006; 0.4846 0.7412 0.7499; 0.7385 0.0090 0.2488; 0.7334 0.5081 0.2520; 0.7328 0.5065 0.7498; 0.7652 0.7434 0.5003", "O": "0.1408 0.1499 0.1284; 0.1167 0.1476 0.3771; 0.1312 0.1450 0.6235; 0.1222 0.1526 0.8691; 0.0606 0.4102 0.1770; 0.1786 0.4083 0.4425; 0.0626 0.4122 0.6846; 0.1861 0.4129 0.9366; 0.1242 0.6573 0.1209; 0.1139 0.6514 0.3803; 0.1343 0.6443 0.6240; 0.1133 0.6428 0.8721; 0.0690 0.9131 0.1991; 0.1869 0.9157 0.4401; 0.0634 0.9098 0.6809; 0.1871 0.9064 0.9235; 0.3881 0.1110 0.1240; 0.3683 0.1118 0.3743; 0.3846 0.1081 0.6240; 0.3686 0.1026 0.8719; 0.4282 0.3464 0.4231; 0.3154 0.3369 0.6832; 0.4324 0.3397 0.9296; 0.3885 0.6106 0.1223; 0.3728 0.6154 0.3809; 0.3830 0.6049 0.6260; 0.3656 0.6053 0.8750; 0.3190 0.8424 0.1797; 0.4327 0.8464 0.4272; 0.3182 0.8397 0.6785; 0.4373 0.8396 0.9297; 0.6350 0.1452 0.1264; 0.6183 0.1464 0.3764; 0.6345 0.1461 0.6265; 0.6158 0.1434 0.8760; 0.5592 0.4093 0.1795; 0.6797 0.4091 0.4311; 0.5637 0.4092 0.6792; 0.6814 0.4098 0.9307; 0.6326 0.6436 0.1263; 0.6162 0.6465 0.3760; 0.6332 0.6431 0.6261; 0.6139 0.6426 0.8774; 0.5703 0.9091 0.1802; 0.6844 0.9115 0.4299; 0.5678 0.9105 0.6800; 0.6904 0.9082 0.9293; 0.8790 0.1162 0.1305; 0.8666 0.1071 0.3785; 0.8834 0.1055 0.6248; 0.8620 0.1102 0.8718; 0.8122 0.3445 0.1782; 0.9288 0.3437 0.4304; 0.8153 0.3397 0.6789; 0.9315 0.3409 0.9280; 0.8796 0.6084 0.1237; 0.8663 0.6077 0.3742; 0.8833 0.6038 0.6226; 0.8626 0.6106 0.8736; 0.8224 0.8451 0.1698; 0.9318 0.8423 0.4316; 0.8173 0.8397 0.6837", "F": "0.3184 0.3336 0.1772; 0.9342 0.8303 0.9280"}}, "notes_on_the_results": {"doubts": ["Of the Hf and Zr that could have eight bonds in the tetragonal cell, fewer keep them in r²SCAN (57%) than in r²SCAN+rVV10 (87%). So that cell has distorted there, and part of the difference between the functionals is one of structure.", "In LDA, the Pbcn phase relaxed to a structure nearer to the tetragonal phase. It ended 0.10 Å rms from the pure tetragonal phase, with 0 atoms over 0.7 Å from its sites, and 6% of the way to the polar phase."]}, "run_times": ["one phase's search with PET-MAD, and its r²SCAN+rVV10 relaxations in our DFT code, 20 runs (96 atoms): 438 to 4,051 s each on 8 vCPUs (AMD EPYC, AMD EPYC 9755, Intel Xeon).", "tighter r²SCAN+rVV10 relaxations of the phases in our DFT code, 15 runs (96 atoms): 47 to 137 s each on 8 vCPUs (AMD EPYC, Intel Xeon).", "r²SCAN+rVV10 single points in our DFT code, with a search for lower electronic states and Bader charges (96 atoms): 2,401 s on 8 vCPUs (Intel Xeon).", "the phases, bands and saddle relaxed again in r²SCAN, in our DFT code, with steps from PET-MAD (96 atoms): 1,608 s on 8 vCPUs (AMD EPYC).", "tighter r²SCAN relaxations of the phases in our DFT code (96 atoms): 539 s on 8 vCPUs (AMD EPYC).", "r²SCAN single points in our DFT code, with a search for lower electronic states (96 atoms): 768 s on 8 vCPUs (Intel Xeon).", "the phases, bands and saddle relaxed again in PBEsol, in our DFT code, with steps from PET-MAD (96 atoms): 1,219 s on 8 vCPUs (Intel Xeon).", "tighter PBEsol relaxations of the phases in our DFT code (96 atoms): 241 s on 8 vCPUs (Intel Xeon).", "PBEsol single points in our DFT code, with a search for lower electronic states (96 atoms): 268 s on 8 vCPUs (Intel Xeon).", "the phases, bands and saddle relaxed again in LDA, in our DFT code, with steps from PET-MAD (96 atoms): 1,643 s on 8 vCPUs (Intel Xeon).", "tighter LDA relaxations of the phases in our DFT code (96 atoms): 137 s on 8 vCPUs (Intel Xeon).", "LDA single points in our DFT code, with a search for lower electronic states (96 atoms): 179 s on 8 vCPUs (Intel Xeon).", "HSE06 single points in our DFT code, with a search for lower electronic states (96 atoms): 3,719 s on 16 vCPUs (Intel Xeon).", "r²SCAN+rVV10 single points in our DFT code, with a search for lower electronic states, 2 runs (96 atoms): 246 to 356 s each on 8 vCPUs (Intel Xeon)."]}